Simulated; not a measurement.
{"formula": "UBiSb", "space_group": "P4/nmm", "property": "magnetic ground state among collinear orders", "method": {"name": "r²SCAN+rVV10", "program": "dft", "known_error": "On compounds of Ce, Yb and the actinides in our tests, it told rightly whether a magnet has a net moment or is an antiferromagnet in 29 of 41, and gave moments to 30 of 43 that have no magnetic order."}, "notes": ["The moments are spins alone, and a site's is that within a sphere whose radius is about 0.4 of its atom's shortest bond.", "The values with spin–orbit coupling rest on a further run, with no atom moved and the spins started along c. All the others leave it out.", "A partly filled 5f shell has several states in r²SCAN, and a calculation can end in one that is up to 0.1 eV per atom above the lowest, with another gap and another ranking of the magnetic orders. In our tests, r²SCAN's volumes for metals with moments on uranium ran from 4% too small to 7% too large.", "The moments on uranium are the spins alone, without the orbital moment, which opposes the spin and is usually as large or larger. The real moments on uranium, and their order, may be quite different, and in many such metals they vanish.", "The fillings of the 5f orbitals in these states weren't compared, so some of the difference between them may not be a coupling of the spins.", "DFT can miss strong correlation in the 5f bands of uranium, so the real states at the Fermi level may be quite different.", "r²SCAN+rVV10 can give a metal moments that are too large, or that the real one lacks, and can choose the wrong order."], "caution": "Some of these results are doubtful; see the notes after them.", "values": {"magnetic_order": "antiferromagnetic", "kind_of_order_is_decided_in_this_method": true, "net_moment_μB_per_formula_unit": 0.0, "site_moments_μB": {"U": [2.4, -2.4], "Bi": [0.03, -0.03]}, "with_spin_orbit": {"sizes_of_spin_moments_μB": {"U": 2.21}}, "without_it_on_the_same_k_points": {"sizes_of_spin_moments_μB": {"U": 2.39}}, "list_of_orders_from_another_structure_or_filling": [{"order": "the ground state's order (spins opposed in half of the U–U pairs at 4.41 Å, half at 4.87 Å and half at 6.09 Å)", "energy_meV_per_magnetic_atom": -125}, {"order": "spins opposed in none of the U–U pairs at 4.41 Å, all at 4.87 Å and all at 6.09 Å", "energy_meV_per_magnetic_atom": -18.2}, {"order": "spins opposed in none of the U–U pairs at 4.41 Å, none at 4.87 Å and all at 6.09 Å", "energy_meV_per_magnetic_atom": -14.4}, {"order": "spins opposed in none of the U–U pairs at 4.41 Å, all at 4.87 Å and none at 6.09 Å", "energy_meV_per_magnetic_atom": -11.2}, {"order": "spins opposed in all of the U–U pairs at 4.41 Å, half at 4.87 Å and half at 6.09 Å", "energy_meV_per_magnetic_atom": -8.3}, {"order": "parallel spins", "energy_meV_per_magnetic_atom": 0}]}, "structure": {"origin_choice": 2, "cell": {"a": 4.417, "c": 8.979}, "sites": [["U", "2c", 0.25, 0.25, 0.2932], ["Bi", "2a", 0.75, 0.25, 0], ["Sb", "2c", 0.25, 0.25, 0.6439]], "relaxed_in": "r²SCAN+rVV10", "starting_structure": "a calculated one from the Materials Project"}, "ground_state": {"method": "r²SCAN+rVV10", "program": "dft", "energy_above_hull_meV_per_atom": 22}, "notes_on_the_results": {"notes": ["By their coarse meshes of k-points, the list's energies can be several meV off.", "Spins are opposed in half of the U–U pairs at 4.42 Å and in half at 4.85 Å. The spins form (100) layers 2.2 Å apart, two up and two down.", "This is the lowest state found from seven collinear starts. The list's distances and energies, per U, are from rougher runs with fewer k-points, on the structure to which parallel spins first relaxed. With the two compared states relaxed and with the full k-points, this state lies 31 meV per U below parallel spins. The list leaves out the state without moments, which lies at +977.", "Parallel spins gain 107 meV per U by a distortion that changes the crystal's symmetry, to which an opposed order led, and the comparison allows for that. Much of that gain may come from another filling of the f orbitals, and not from the atoms' moves.", "In its magnetic order, a distortion strains the crystal by up to 1.5% and shifts atoms by up to 0.03 Å, which is averaged out in the structure that is given.", "The list is from before parallel spins gained 107 meV per U, so its differences hold much of that gain, and aren't couplings of the spins."]}}